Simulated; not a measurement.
{"step": "AlH3(N(CH3)3)* → AlH3* + N(CH3)3*", "covered_by": "CH3*, 10 in the cell, or 7.2 a nm²", "face": "Al₃Ta(110)", "about": "Part of a network of reactions for the thermal atomic layer deposition of Al3Ta on itself. The slab was cut from the crystal at rev-vdW-DF2's lattice (a = 3.846, c = 8.550 Å), and is 8.1 Å thick, with its lowest 57% of atoms held and Al outermost. In rev-vdW-DF2 it had the lowest surface energy of 23 endings of 9 low-index faces that aren't polar, each in its smallest cell, at chemical potentials midway between those of the film's equilibria with its two neighbouring solids. In rev-vdW-DF2's tests of this slab with Cl, CO and an adatom, a finer k-mesh than the energies' moved an energy of adsorption by up to 0.01 eV (0.7%), a wider cell (where the site was the same) by 0.01 eV (0.6%), and more held layers by 0.04 eV (2.3%), where the percentages are of those energies' mean size.", "method": "Plane-wave PAW DFT in our DFT code. rev-vdW-DF2 made the structures and vibrations, from starts that learned potentials proposed, and r²SCAN+rVV10, optB88-vdW and RPBE are single points on those structures. optB88-vdW is close kin to rev-vdW-DF2, so their agreement shows little. RPBE has no dispersion, so it binds large fragments too weakly, to the slab and to each other. A star marks what is adsorbed. Energies are electronic, with no zero-point energy unless they say so. PET-MAD ran with D3 dispersion. The slab is Al66Ta18, with its lowest 48 atoms held, in a cell of 1.40 nm² by 27.5 Å, with a dipole correction. Its k-mesh is 2×2 shifted for structures and 3×3 for energies, which are extrapolated from a Gaussian smearing of 0.2 eV. Each energy had a search for lower electronic states. rev-vdW-DF2's also tested for a magnet, and the other methods have spin only where it found one. In a bond or a structure the slab's atoms are marked (s) and the layer's (l), and z is from the slab's highest atom under the layer alone. Atoms count as bonded within 1.22 times the sum of their covalent radii plus 0.1 Å, and hollows of different stacking aren't told apart. Wavenumbers are with the slab held still, so by the reduced mass the stretch of a bond to one of its atoms is too low, by up to about half where that atom is much the lighter. The layer is held still too, so the stretch of a heavy atom's bond to one of its light atoms can be several times too low. The layer's copies are spectators, and whatever the equation names is added to them. Every structure has that same count, which stay whole on the slab but are arranged anew, and its energy is taken against the layer alone, as its own search arranged it, which needn't be the lowest way. What is added can squeeze the spectators into the rest of a small cell, which can cost more than on a wide face at this coverage. Only a metal atom that is added, bare or in a complex, may bond to spectators, and not if one of its ligands is their like. Any other bond to one counts as another species, and so as another step. Whether such a layer would form, or last at a process's temperature, isn't tested here. Each reactant and product is at its lowest found, in a cell of its own with the whole layer. But AlH3(N(CH3)3)* was sought by landing the free molecule, so a lower form may lie behind a barrier. A path may pass through such a form, and the values still count from the given one.", "the_layer_alone_in_rev-vdW-DF2": {"copies_by_their_bonds": {"C to 1 Al": 9, "C to 1 Al and 1 Ta; H to 1 Ta": 1}}, "search": "The learned potential PET-MAD began 18 scans and 40 guesses with the bonds half made, tried tops in 80 further arrangements of the spectators, and refined the lowest. DFT tried 3 of its lowest paths, and a lower one may exist. Moves between sites, of the spectators too, are taken to be faster than the step.", "known_errors": ["Against 15 barriers of small molecules on Ru, Rh, Ir and NiAl, derived from measurements (three are those of functionals that match molecular beams, one of them RPBE), the mean absolute error was 0.41 eV (46% of the mean size) in rev-vdW-DF2, 0.50 (55%) in r²SCAN+rVV10, 0.35 (39%) in optB88-vdW and 0.16 (18%) in RPBE. On average rev-vdW-DF2 put the 7 from the gas 0.56 eV (77%) too low, the 5 splittings on the surface 0.29 eV (31%) too low and the 3 recombinations 0.28 eV (22%) too high. In rev-vdW-DF2, 29 differences between them of over 0.2 eV (0.87 on average) were 58% off, and 86% had the right sign. So rev-vdW-DF2 missed our pass mark (0.2 eV and 25%, with differences under 50% off and 85% right in sign). RPBE met it. Trends between faces are barely tested. No measured case had a halogen, a precursor or a large ligand, or was on Mo or a silicide.", "In all 26 whole reactions that were checked against tabulated enthalpies (of metal halides, carbonyls and RuO₄), all four methods put the way from the gaseous precursor to the film too far uphill, by a mean 1.6 to 1.9 eV a molecule (47% to 57% of the mean size). Their spread doesn't show this error, and how it's shared among the steps is unknown.", "That check is of clean faces. Among spectators only two values were checked, water's binding among O on Ru and CO's barrier to burning among O on Rh (with 0.44 of a layer, against the measured 0.5), and the mean absolute error was 0.18 eV (20% of the mean size) in rev-vdW-DF2, 0.33 (37%) in r²SCAN+rVV10, 0.18 (21%) in optB88-vdW and 0.27 (30%) in RPBE. These are too few for a pass.", "A lower arrangement may exist. A fragment that is no step's reactant has seldom had such a start.", "Of 161 random states and tops on covered faces, a search twice as long from another seed found one lower by over 0.1 eV for 29 (18%), by 1.12 eV at most, and only a higher one for 25. It found one for 1 of the 2 that had none.", "In 14 random cases with no spin in the narrower cells, VASP's r²SCAN+rVV10 gave the saddles' heights over their two ends within 0.008 eV of this program's on average (1.0% of their mean size), and 0.04 eV at worst."], "outcome": "On the lowest proposed path DFT couldn't converge this step's saddle, so the barrier is only an estimate, which may be too high or too low. The top is no stationary point: DFT relaxed it with its reacting coordinates held where PET-MAD's path was highest, and with springs on any other bond within the adsorbate that was about to part. ", "top_above_the_free_molecule_eV": {"clean": {"rev-vdW-DF2": -1.03, "r²SCAN+rVV10": -1.13, "optB88-vdW": -0.98, "RPBE": -0.3}}, "in_rev-vdW-DF2": {"apart": {}, "at_the_top": {"bonds_to_the_slab_Å": {"Al1–Al(s)": [2.61, 2.85, 3.02], "Al1–Ta(s)": [2.72], "H15–Ta(s)": [1.91], "H17–Al(s)": [1.77]}, "own_bonds_Å": {"C2–N6": 1.47, "N6–C7": 1.46, "N6–C11": 1.46, "Al1–H15": 1.8, "Al1–H16": 1.57, "Al1–H17": 1.71}, "bader_charge_e": -0.33, "bader_charges_e": {"Al1": 1.85, "C2": 0.32, "N6": -0.96, "C7": 0.32, "C11": 0.32}, "work_function_eV": {"the_layer_alone": 4.68, "with_it": 4.35}, "wavenumbers_cm-1": "18i 48 51 71 133 138 167 200 234 262 292 302 332 406 419 422 437 537 707 816 951 1012 1014 1032 1081 1085 1176 1218 1242 1246 1390 1392 1393 1408 1427 1431 1432 1435 1454 1458 1461 1939 2844 2848 2857 2979 2980 2983 3027 3029 3032", "to_the_nearest_spectators_Å": ["H17–H(l) 2.13", "H17–H(l) 2.53", "H4–H(l) 2.58"]}}, "notes": ["In rev-vdW-DF2 the top's layer and slab, relaxed by themselves, lie 0.51 eV below the layer against which the reactant is taken, so no energy or rate is taken from the reactant's state."], "run_times": ["a search for a fragment's layers with the learned potential PET-MAD (172 atoms): 5,309 s on 16 vCPUs (AMD EPYC).", "anneals by molecular dynamics, and relaxations with a learned potential, and not DFT (124 atoms): 147 s on one shared H100.", "relaxations with a learned potential, and not DFT (124 atoms): 4 s on one shared H100.", "rev-vdW-DF2 relaxation of a slab in our DFT code, 5 runs (124 atoms): 135 to 357 s each on 16 vCPUs (AMD EPYC).", "rev-vdW-DF2 single point on a slab in our DFT code, with a search for lower electronic states, 6 runs (124 to 141 atoms): 32 to 368 s each on 16 vCPUs (AMD EPYC, Intel Xeon).", "a search for a fragment's poses with the learned potential PET-MAD (101 atoms): 1,610 s on 16 vCPUs (AMD EPYC).", "a search for a step's saddles with the learned potential PET-MAD, 2 runs (101 to 141 atoms): 1,665 to 6,223 s each on 16 vCPUs (AMD EPYC, Intel Xeon).", "a search for a fragment's poses among spectators with the learned potential PET-MAD (141 atoms): 3,107 s on 16 vCPUs (Intel Xeon).", "rev-vdW-DF2 search for a saddle and its ends in our DFT code, with the learned potential PET-MAD choosing the steps (141 atoms): 920 s on 16 vCPUs (AMD EPYC).", "r²SCAN+rVV10 single point on a slab in our DFT code, with a search for lower electronic states, 3 runs (124 to 141 atoms): 177 to 342 s each on 16 vCPUs (AMD EPYC, Intel Xeon).", "optB88-vdW single point on a slab in our DFT code, with a search for lower electronic states, 3 runs (124 to 141 atoms): 83 to 139 s each on 16 vCPUs (Intel Xeon).", "RPBE single point on a slab in our DFT code, with a search for lower electronic states, 3 runs (124 to 141 atoms): 45 to 107 s each on 16 vCPUs (AMD EPYC, Intel Xeon).", "rev-vdW-DF2 force constants of an adsorbate by finite differences in our DFT code, 3 runs (141 atoms): 721 to 1,055 s each on 16 vCPUs (AMD EPYC, Intel Xeon)."]}